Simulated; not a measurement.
{"step": "CNH2* → NH2* + C*", "face": "NiSi(010)", "about": "Part of a network of reactions for the thermal atomic layer deposition of NiSi on itself. The slab was cut from the crystal at rev-vdW-DF2's lattice (a = 5.156, b = 3.364, c = 5.600 Å), and is 6.7 Å thick, with its lowest 40% of atoms held and Ni and Si outermost. In rev-vdW-DF2 its surface energy is 16% above that of the lowest face that was tried, (111), at chemical potentials midway between those of the film's equilibria with its two neighbouring solids. In rev-vdW-DF2's tests of this slab with Cl, CO and an adatom, a finer k-mesh than the energies' moved an energy of adsorption by up to 0.01 eV (0.9%), a wider cell (where the site was the same) by 0.05 eV (3.9%), and more held layers by 0.03 eV (2.3%), where the percentages are of those energies' mean size. Large adsorbates in the wide cell also shift the top atoms sideways, by up to 0.5 Å, which those tests don't cover. ", "method": "Plane-wave PAW DFT in our DFT code. rev-vdW-DF2 made the structures and vibrations, from starts that learned potentials proposed, and r²SCAN+rVV10, optB88-vdW and RPBE are single points on those structures. optB88-vdW is close kin to rev-vdW-DF2, so their agreement shows little, and RPBE has no dispersion, so it binds large fragments too weakly. A star marks what is adsorbed. Each fragment is alone in its cell on a clean face, where a film that grows is crowded and rough. Energies are electronic, with no zero-point energy unless they say so. The slab is Ni40Si40, with its lowest 32 atoms held, in a cell of 1.16 nm² by 22.5 Å, with a dipole correction. Its k-mesh is 2×2 shifted for structures and 3×3 shifted for energies, which are extrapolated from a Gaussian smearing of 0.2 eV. Each energy had a search for lower electronic states. rev-vdW-DF2's also tested for a magnet, and the other methods have spin only where it found one. Wavenumbers are with the slab held still, so by the reduced mass the stretch of a bond to one of its atoms is too low, by up to about half where that atom is much the lighter. Reactants and products are each at their lowest found, and apart, from runs that aren't among those timed here. Atoms count as bonded within 1.22 times the sum of their covalent radii plus 0.1 Å, and hollows of different stacking aren't told apart.", "search": "The learned potential PET-MAD began 18 scans and 40 guesses with the bonds half made, and refined the lowest, which it also tried at 24 other places. Another learned potential climbed from 32 copies of the lowest tops. DFT tried 1 of the lowest paths, and a lower one may exist. Moves between sites and conformers are taken to be faster than the step. One calculator jumped between all these structures, which is the likely cause of any warning on its trajectory's energy.", "known_errors": ["Against 15 barriers of small molecules on Ru, Rh, Ir and NiAl, derived from measurements (three are those of functionals that match molecular beams, one of them RPBE), the mean absolute error was 0.41 eV (46% of the mean size) in rev-vdW-DF2, 0.50 (55%) in r²SCAN+rVV10, 0.35 (39%) in optB88-vdW and 0.16 (18%) in RPBE. On average rev-vdW-DF2 put the 7 from the gas 0.56 eV (77%) too low, the 5 splittings on the surface 0.29 eV (31%) too low and the 3 recombinations 0.28 eV (22%) too high. In rev-vdW-DF2, 29 differences between them of over 0.2 eV (0.87 on average) were 58% off, and 86% had the right sign. So rev-vdW-DF2 missed our pass mark (0.2 eV and 25%, with differences under 50% off and 85% right in sign). RPBE met it. Trends between faces are barely tested. No measured case had a halogen, a precursor or a large ligand, or was on Mo or a silicide.", "A random 162 steps were searched again on PET-MAD alone, about three times as hard and from another seed. In rev-vdW-DF2 its top was over 0.1 eV lower (about 14% of a typical barrier) in 24, and that much higher in 11. Only 10 of the lower ones were converged saddles that lead to the products, and those were at most 0.5 eV lower.", "As a test of the program alone, VASP made r²SCAN+rVV10 single points on the same structures for 1099 steps of smaller fragments without spin. Its barriers differed from our DFT code's by a mean 0.004 eV (0.6% of their mean size), and by at most 0.03."], "outcome": "The top is a saddle that was converged on DFT's forces, with a negative curvature along its mode. DFT relaxations from its two sides gave the structures before and after it. Those could stop at 0.05 eV/Å, so either may be a shelf and no true minimum.", "top_above_the_reactants_eV": {"rev-vdW-DF2": 0.94, "r²SCAN+rVV10": 0.92, "optB88-vdW": 0.94, "RPBE": 0.99, "range": "0.07 eV, 7% of their mean size (0.02 eV without RPBE)"}, "reaction_energy_eV": {"rev-vdW-DF2": -0.33, "r²SCAN+rVV10": -0.45, "optB88-vdW": -0.37, "RPBE": -0.27, "range": "0.18 eV, 51% of their mean size (0.12 eV without RPBE)", "signs": "agree"}, "rates": {"about": "By transition-state theory, at kT/h over the highest in free energy of the top and the two sides, with no tunnelling, diffusion or count of equivalent paths. Where two fragments meet, a constant is per site, and is to be multiplied by both coverages. The adsorbate's atoms vibrate harmonically on a rigid slab, with imaginary modes and those under 50 cm⁻¹ raised to that, which understates the entropy of what is loosely bound.", "°C": [200, 300, 400], "forward": {"rev-vdW-DF2_zero_point_change_to_the_top_eV": -0.09, "rev-vdW-DF2_prefactor_over_the_top_at_300_°C_per_s": "1.3e+13", "log10_rate_constant_per_s": {"rev-vdW-DF2": [4.0, 5.7, 6.8], "r²SCAN+rVV10": [4.2, 5.8, 7.0], "optB88-vdW": [3.9, 5.6, 6.8], "RPBE": [3.5, 5.2, 6.5], "range": [0.7, 0.6, 0.5], "range_without_RPBE": [0.3, 0.2, 0.2]}}, "backward": {"rev-vdW-DF2_zero_point_change_to_the_top_eV": -0.05, "rev-vdW-DF2_prefactor_over_the_top_at_300_°C_per_s": "1.1e+13", "log10_rate_constant_per_s": {"rev-vdW-DF2": [0.0, 2.3, 4.0], "r²SCAN+rVV10": [-1.0, 1.5, 3.3], "optB88-vdW": [-0.4, 2.0, 3.7], "RPBE": [0.1, 2.5, 4.1], "range": [1.1, 1.0, 0.8], "range_without_RPBE": [1.0, 0.8, 0.7]}}}, "in_rev-vdW-DF2": {"apart": {"CNH2*": "C to 1 Ni and 2 Si; N to 1 Ni", "C*": "C to 2 Ni and 2 Si", "NH2*": "N to 2 Si"}, "along_the_path": {"before": {"eV_against_the_top_on_the_structures_mesh": -0.51, "parting_C1–N2_Å": 1.51, "bonded": "C to 2 Ni and 2 Si; N to 1 Si"}, "top": {"eV_against_the_top_on_the_structures_mesh": 0.0, "parting_C1–N2_Å": 2.12, "bonded": "C to 2 Ni and 2 Si; N to 1 Si"}, "after": {"eV_against_the_top_on_the_structures_mesh": -1.33, "parting_C1–N2_Å": 3.27, "bonded": "C to 2 Ni and 2 Si; N to 2 Si"}}, "at_the_top": {"bonds_to_the_slab_Å": {"C1–Si(s)": [1.86, 2.1], "C1–Ni(s)": [1.87, 2.16], "N2–Si(s)": [1.77]}, "own_bonds_Å": {"N2–H3": 1.02, "N2–H4": 1.02}, "bader_charge_e": -1.79, "bader_charges_e": {"C1": -1.26, "N2": -1.32, "H3": 0.41, "H4": 0.39}, "work_function_eV": {"clean": 5.01, "with_it": 4.58}, "d_band_centre_of_the_bonded_atoms_when_clean_eV": -2.02, "largest_move_of_a_slab_atom_Å": 0.14, "wavenumbers_cm-1": "278i 184 267 311 501 546 610 743 757 1475 3329 3501", "structure_Å": "C1 0.00 0.00 0.51; N2 0.46 -1.75 1.62; H3 -0.03 -1.47 2.47; H4 1.45 -1.96 1.76; Ni(s) 0.34 -0.31 -1.60; Si(s) 1.65 0.74 0.11; Si(s) -0.39 -2.02 0.09; Ni(s) -1.79 -0.15 0.00"}}, "run_times": ["a search for a fragment's poses with the learned potential PET-MAD (84 atoms): 255 s on 16 vCPUs (Intel Xeon).", "a search for a step's saddles with the learned potential PET-MAD (84 atoms): 1,699 s on 16 vCPUs (Intel Xeon).", "rev-vdW-DF2 search for a saddle and its ends in our DFT code, with the learned potential PET-MAD choosing the steps (84 atoms): 425 s on 16 vCPUs (Intel Xeon).", "rev-vdW-DF2 relaxation of a slab in our DFT code (80 atoms): 40 s on 16 vCPUs (Intel Xeon).", "rev-vdW-DF2 single point on a slab in our DFT code, with a search for lower electronic states, 3 runs (80 to 84 atoms): 25 to 318 s each on 16 vCPUs (AMD EPYC, Intel Xeon).", "r²SCAN+rVV10 single point on a slab in our DFT code, with a search for lower electronic states, 2 runs (80 to 84 atoms): 227 to 243 s each on 16 vCPUs (Intel Xeon).", "optB88-vdW single point on a slab in our DFT code, with a search for lower electronic states, 2 runs (80 to 84 atoms): 48 to 104 s each on 16 vCPUs (Intel Xeon).", "RPBE single point on a slab in our DFT code, with a search for lower electronic states, 2 runs (80 to 84 atoms): 28 to 75 s each on 16 vCPUs (AMD EPYC).", "searches for saddles and their ends with a learned potential, and not DFT (84 atoms): 26 s on one shared H100.", "rev-vdW-DF2 force constants of an adsorbate by finite differences in our DFT code (84 atoms): 931 s on 16 vCPUs (Intel Xeon)."]}